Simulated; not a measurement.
{"formula": "Cd2TeS", "space_group": "I-42d", "property": "Seebeck coefficient against doping and temperature", "of": {"carriers": "holes"}, "method": {"name": "Boltzmann equation at a constant relaxation time, on HSE06's bands with spin–orbit coupling, as our own script fitted them to its levels and r²SCAN's", "program": "The DFT code and BoltzTraP2 26.3.1"}, "notes": ["BoltzTraP2 interpolated the bands from 90 k-points that symmetry leaves distinct, and misses further points near the edges by about 1 meV.", "Each mass is that of one parabolic band with as many holes and the same conductivity or Seebeck coefficient.", "The values without an axis are for grains of all orientations side by side.", "While one sign of carrier conducts, the coefficient depends on how the relaxation time changes with energy, and not on its length. The second set of values has scattering in proportion to the density of states, which in doped crystals missed measurements by more, nearly always falling short, and sometimes had the wrong sign.", "Doping only moves the Fermi level in the static crystal's bands, which is crude at 10²¹ per cm³. Phonon drag and polarons are left out, and whether the crystal can be so doped or so heated isn't calculated.", "The remaining notes are on the crystal's structure and ground state.", "Without spin–orbit coupling, a narrow gap in r²SCAN+rVV10 of a compound of Sb, Te, Hg or Tl can be too wide as well as too narrow.", "With spin–orbit coupling a gap in r²SCAN+rVV10 is usually too narrow, so it needn't be nearer the real one than the gap without."], "caution": "Some of these results are doubtful; see the notes after them.", "values": {"net_doping_per_cm3": [1e+18, 1e+19, 1e+20, 1e+21], "seebeck_coefficient_microvolt_per_K": {"300 K": [433, 249, 123, 46], "600 K": [584, 390, 216, 88], "900 K": [665, 467, 279, 122]}, "seebeck_coefficient_with_scattering_by_density_of_states_microvolt_per_K": {"300 K": [326, 145, 41, 14], "600 K": [461, 268, 109, 29], "900 K": [545, 349, 170, 48]}, "seebeck_coefficient_by_axis_microvolt_per_K": {"a": {"300 K": [460, 275, 137, 44], "600 K": [602, 407, 226, 83], "900 K": [670, 473, 281, 114]}, "c": {"300 K": [410, 226, 103, 51], "600 K": [562, 368, 202, 97], "900 K": [656, 460, 276, 134]}}, "conductivity_over_relaxation_time_1e18_per_ohm_m_s": {"300 K": [0.045, 0.42, 3.2, 24], "600 K": [0.032, 0.32, 2.9, 23], "900 K": [0.027, 0.27, 2.5, 21]}, "conductivity_over_relaxation_time_by_axis_1e18_per_ohm_m_s": {"a": {"300 K": [0.031, 0.3, 2.7, 23], "600 K": [0.027, 0.27, 2.6, 21], "900 K": [0.024, 0.24, 2.3, 19]}, "c": {"300 K": [0.072, 0.65, 4.0, 27], "600 K": [0.042, 0.41, 3.5, 26], "900 K": [0.033, 0.33, 3.0, 25]}}, "undoped_seebeck_coefficient_microvolt_per_K": {"900 K": -649}, "undoped_seebeck_coefficient_with_scattering_by_density_of_states_microvolt_per_K": {"900 K": -851}, "undoped_seebeck_coefficient_by_axis_microvolt_per_K": {"a": {"900 K": -674}, "c": {"900 K": -603}}, "undoped_conductivity_over_relaxation_time_1e18_per_ohm_m_s": {"900 K": 0.00036}, "undoped_conductivity_over_relaxation_time_by_axis_1e18_per_ohm_m_s": {"a": {"900 K": 0.00035}, "c": {"900 K": 0.00037}}, "undoped_carriers_of_each_sign_per_cm3": {"900 K": 1700000000000000.0}, "fermi_level_below_the_valence_band_top_eV": {"300 K": [-0.06, 0.0, 0.09, 0.29], "600 K": [-0.2, -0.08, 0.05, 0.27], "900 K": [-0.38, -0.2, -0.01, 0.24]}, "conductivity_mass_in_electron_masses": {"300 K": [0.63, 0.68, 0.89, 1.2], "600 K": [0.88, 0.89, 0.98, 1.2], "900 K": [1.1, 1.1, 1.1, 1.4]}, "seebeck_mass_in_electron_masses": {"300 K": [0.63, 0.68, 1.0, 1.6], "600 K": [1.0, 1.0, 1.2, 1.6], "900 K": [1.3, 1.3, 1.3, 1.5]}, "highest_power_factor_over_relaxation_time_1e10_W_per_m_K2_s": {"300 K": 6.1, "600 K": 19, "900 K": 31}, "doping_at_that_power_factor_per_cm3": {"300 K": 4e+20, "600 K": 5e+20, "900 K": 7e+20}, "seebeck_coefficient_at_that_power_factor_microvolt_per_K": {"300 K": 77, "600 K": 118, "900 K": 143}, "with_a_coefficient_of_at_least_100_microvolt_per_K": {"highest_power_factor_over_relaxation_time_1e10_W_per_m_K2_s": {"300 K": 5.6}, "doping_at_that_power_factor_per_cm3": {"300 K": 2e+20}, "seebeck_coefficient_at_that_power_factor_microvolt_per_K": {"300 K": 100}}, "gap_of_these_bands_eV": 1.51}, "structure": {"cell": {"a": 6.185, "c": 12.311}, "sites": [["Cd", "8d", 0.2867, 0.25, 0.125], ["Te", "4a", 0, 0, 0], ["S", "4b", 0, 0, 0.5]], "relaxed_in": "r²SCAN+rVV10", "starting_structure": "a calculated one from the Alexandria database"}, "ground_state": {"method": "r²SCAN+rVV10", "program": "dft", "energy_above_hull_meV_per_atom": 19, "magnetic_order": "none"}, "notes_on_the_results": {"notes": ["The bands are r²SCAN's, corrected by a fit to HSE06's own levels at 35 k-points. Near the edges the fit misses a point that is left out of it by about 1 meV, on average.", "The bands have a gap of 1.51 eV, against a gap of 1.10 eV in r²SCAN with spin–orbit coupling.", "Within 0.3 eV of their top, the valence bands have maxima at Γ (one valley) and at Γ (one valley, 0.14 eV lower).", "The undoped values hang on the gap, and the coefficient above all on the assumption that electrons and holes have the same relaxation time. At 900 K they hold only for a perfect crystal, since a real one's defects can outnumber so few carriers. At 900 K the coefficient can be tens of μV/K off, since the sums count no state over 18 kT from the Fermi level. At 300 and 600 K the gap is too wide for the sums to give them.", "The highest power factor is sought among the dopings of 10¹⁷ to 10²¹ per cm³ that give the coefficient the carriers' own sign, and leave the Fermi level within 0.5 eV of the gap. At 300 K its coefficient is under 100 μV/K in size, so the carriers' own conduction of heat would leave a poor thermoelectric.", "The remaining notes are on the crystal's structure and ground state.", "Learned potentials relaxed some other structures of this formula and put them higher, and DFT didn't calculate them, so one may still be lower."], "on_the_method": {"known_error": "In our only tests with gaps over 1 eV in r²SCAN, on three oxides and TiCoSb, whose gaps reach 2.2 eV, it fell short of all 14 measured coefficients, typically by a third."}}, "run_times": {"this_property": ["r²SCAN single point, 2 runs (8 atoms): 9 s (36 k-points) and 17 s (200 k-points) on 4 vCPUs (AMD EPYC).", "r²SCAN single point with band energies, 2 runs (8 atoms, 36 k-points): 8 s (bands at 3 k-points) and 19 s (bands at 49 k-points) on 4 vCPUs (AMD EPYC).", "r²SCAN+SOC single point with band energies, 4 runs (8 atoms, 36 k-points): from 14 s (bands at 16 k-points) to 28 s (bands at 56 k-points) on 16 vCPUs (AMD EPYC), summing to 75 s.", "r²SCAN+SOC single point with band energies, 2 runs (8 atoms, 36 k-points): 25 s (bands at 3 k-points) and 27 s (bands at 5 k-points) on 4 vCPUs (AMD EPYC).", "Gaussian-process model of a hybrid's correction to the bands, 3 runs: 1 to 2 s each on 4 vCPUs (AMD EPYC), summing to 5 s.", "HSE06+SOC single point with band energies, 2 runs (8 atoms, 16 k-points, light settings): 3.6 min (bands at 12 k-points) and 4.2 min (bands at 18 k-points) on 16 vCPUs (AMD EPYC).", "BoltzTraP2, band interpolation and Boltzmann transport (8 atoms, 10 bands, 90 irreducible k-points): 8 s on 4 vCPUs (AMD EPYC).", "BoltzTraP2, band interpolation and search for valleys (8 atoms, 10 bands, 90 irreducible k-points): 7 s on 4 vCPUs (AMD EPYC).", "Together these used 2.5 vCPU-hours."]}}